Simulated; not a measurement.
{"formula": "TiTaTe4", "space_group": "P2/m", "property": "one free layer's structure and bands, and the energy to peel it off the crystal", "method": {"name": "r²SCAN+rVV10", "program": "dft", "known_error": "In our tests its exfoliation energies lay within the wide scatter of measurements for three crystals and 35% under the one measurement for a fourth, and of gapless layers only graphene has been compared, whose work function it put 0.3 eV too low."}, "notes": ["The layer's values leave out spin–orbit coupling.", "The shortest contact between the crystal's layers is Te–Te.", "The layer was relaxed with about 14 Å of vacuum between its images, keeping its symmetry, and wasn't tested for distortions or unstable vibrations. Its cell is converged to about 0.3% by its stress, with any steps made between relaxations in fixed cells.", "The space group and the ground state are the bulk crystal's, as are the sizes of the errors in the later notes, though their warnings about the method hold for the layer too."], "caution": "Some of these results are doubtful; see the notes after them.", "structure": {"free_layer": {"layer_group_in_its_standard_setting": "p2/m11", "cell": {"a": 3.732, "b": 6.476, "gamma": 90.0}, "columns": ["element", "x", "y", "height_Å"], "atoms": [["Ti", 0.0, 0.0, 0.0], ["Ta", 0.5, 0.5, 0.0], ["Te", 0.0, 0.3301, -1.761], ["Te", 0.5, 0.8352, -1.743], ["Te", 0.5, 0.1648, 1.743], ["Te", 0.0, 0.6699, 1.761]], "relaxed_in": "r²SCAN+rVV10"}, "bulk_crystal": {"cell": {"a": 6.476, "b": 3.732, "c": 7.289, "beta": 107.3}, "sites": [["Ti", "1a", 0, 0, 0], ["Ta", "1e", 0.5, 0.5, 0], ["Te", "2m", 0.2458, 0, 0.747], ["Te", "2n", 0.2486, 0.5, 0.2507]], "relaxed_in": "r²SCAN+rVV10", "starting_structure": "a calculated one from the Alexandria database"}}, "values": {"exfoliation_energy_meV_per_Å2": 21.2, "exfoliation_energy_meV_per_atom": 85, "exfoliation_energy_from_a_better_stacking_meV_per_Å2": 23.0, "layer_band_gap_eV": 0.0, "layer_states_at_fermi_level_per_eV_per_atom": 0.51, "layer_work_function_eV": 4.64, "layer_magnetic_order": "none", "layer_thickness_between_outermost_nuclei_Å": 3.52, "layer_strain_when_freed_percent": 0.0, "layer_spacing_in_the_crystal_Å": 6.96, "shortest_contact_between_layers_Å": 4.04}, "ground_state": {"method": "r²SCAN+rVV10", "program": "dft", "energy_above_hull_meV_per_atom": 24, "magnetic_order": "none"}, "notes_on_the_results": {"notes": ["By an estimate from runs of rigid layers, the crystal would gain 1.7 meV/Å² by sliding its layers to another stacking.", "The remaining notes are on the crystal's structure and ground state.", "Another structure of this formula, one from the Materials Project in space group P-3m1, lies 5 meV per atom below the crystal."]}, "run_times": {"this_property": ["r²SCAN+rVV10 single point, 11 runs (6 atoms): from 12 s to 48 s (both of those: 1,350 k-points) on 16 vCPUs, summing to 4.3 min.", "r²SCAN+rVV10 single point, 2 runs (6 atoms, 135 k-points, cell with vacuum): 25 to 26 s each on 4 vCPUs (Intel Xeon).", "r²SCAN+rVV10 relaxation in a fixed cell, 3 runs (6 atoms, 135 k-points, cell with vacuum, 4 steps): 7 to 14 s each on 16 vCPUs, summing to 29 s.", "r²SCAN+rVV10 single point with band energies (6 atoms, 135 k-points, bands at 176 k-points, cell with vacuum): 18 s on 16 vCPUs (Intel Xeon).", "Together these used 84 vCPU-minutes."]}}